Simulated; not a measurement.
{"formula": "Sr2Pt7AlAs3", "space_group": "I-4m2", "property": "Bader charges", "method": {"name": "r²SCAN, with Bader's analysis of the density", "program": "our DFT code", "known_error": "In our tests on over 100 crystals, our DFT code's and VASP's mean charges of an element differed by 0.01 e in the median, and by about 0.3 e at most, in perchlorates, where our DFT code's match a calculation with all the electrons."}, "notes": ["Sites are numbered by element in the order of the structure's list, and are given only where an element's atoms differ by 0.05 e or more.", "A Bader charge is not an oxidation state: in a salt it's usually smaller, and in an alloy it also counts how the atoms share the space.", "Our own script averages the atoms' charges, and gives any maximum of the density on a bond between two like atoms of a non-metal or metalloid to those atoms.", "Electrons between the atoms, as in an electride, count as an atom's unless the density has a maximum there.", "The values leave out spin–orbit coupling."], "values": {"mean_charges_e": {"Sr": 1.43, "Pt": -0.67, "Al": 2.09, "As": -0.09}, "charges_of_unlike_sites_e": {"Pt1": -0.5, "Pt2": -0.81, "Pt3": -0.67, "Pt4": -0.62, "As1": -0.15, "As2": -0.05}, "mean_basin_volumes_Å3": {"Sr": 16.8, "Pt": 21.3, "Al": 5.9, "As": 17.6}}, "structure": {"cell": {"a": 4.152, "c": 28.026}, "sites": [["Sr", "4e", 0, 0, 0.337], ["Pt", "2a", 0, 0, 0], ["Pt", "4e", 0, 0, 0.2037], ["Pt", "4f", 0, 0.5, 0.0639], ["Pt", "4f", 0, 0.5, 0.566], ["Al", "2b", 0, 0, 0.5], ["As", "2c", 0, 0.5, 0.25], ["As", "4e", 0, 0, 0.1166]], "relaxed_in": "r²SCAN", "starting_structure": "a calculated one, made by putting other elements into a structure from the Materials Project or the Crystallography Open Database and relaxing it with the learned potential PET-OMat"}, "ground_state": {"method": "r²SCAN", "program": "our DFT code", "energy_above_hull_meV_per_atom": 27, "magnetic_order": "none"}, "run_times": {"this_property": ["Our DFT code, r²SCAN single point with Bader charges (13 atoms, 400 k-points): 67 s on 4 vCPUs (AMD EPYC)."]}}